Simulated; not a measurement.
{"formula": "Co7Ni3", "space_group": "Amm2", "property": "magnetic moments under pressure", "method": {"name": "r²SCAN, from cells of slightly less and more volume with the shape and atoms relaxed, at 0 K", "program": "dft", "known_error": "In our tests of r²SCAN on three strongly magnetic metals, the net moment's fall with pressure was within 12% of the measured one in two of them, but three times too small in YFe₂, and in 29 crystals whose d ln m/d ln V was 1 or more, another meta-GGA found no magnetic order in half, and typically differed by a factor of two in the rest."}, "notes": ["The remaining notes are on the crystal's structure and ground state.", "r²SCAN puts the magnetic metals Cr, Fe and Co too low in energy beside many of their compounds, so one that has been made can seem unstable, most of all where that element is among its competing phases.", "r²SCAN can give a metal moments that are too large, or that the real one lacks, and can choose the wrong order."], "structure": {"cell": {"a": 3.536, "b": 3.542, "c": 17.067}, "sites": [["Co", "2a", 0, 0, 0], ["Co", "2a", 0, 0, 0.2009], ["Co", "2a", 0, 0, 0.4008], ["Co", "2a", 0, 0, 0.6006], ["Co", "2b", 0.5, 0, 0.0999], ["Co", "2b", 0.5, 0, 0.3013], ["Co", "2b", 0.5, 0, 0.7013], ["Ni", "2a", 0, 0, 0.8019], ["Ni", "2b", 0.5, 0, 0.4995], ["Ni", "2b", 0.5, 0, 0.9006]], "relaxed_in": "r²SCAN", "starting_structure": "a calculated one from the Alexandria database"}, "values": {"log_moment_slope_with_log_volume": 0.41, "hydrostatic_bulk_modulus_GPa": 219}, "ground_state": {"method": "r²SCAN", "program": "dft", "energy_above_hull_meV_per_atom": 22, "magnetic_order": "ferromagnetic"}, "notes_on_the_results": {"notes": ["With 2% less and more volume (steps of 0.02 in ln V), and the shape and atoms relaxed, in the same magnetic order, the pressure changes by +4.58 and −4.16 GPa, which is a bulk modulus of 219 GPa. Each 1% of volume changes a by 0.37%, b by 0.36% and c by 0.28%.", "The integral of the spin density's size, which is 1.75 μB per atom, changes by −0.84% when squeezed and by +0.81% when stretched, so d ln m/d ln V is 0.41. The net moment changes by −0.106 and +0.102 μB per formula unit."]}, "run_times": {"this_property": ["r²SCAN relaxation in a fixed cell, 8 runs (10 atoms, 800 k-points, spin-polarised): from 36 s (1 step) to 72 s (4 steps) on 16 vCPUs (AMD EPYC), summing to 7.5 min."]}}